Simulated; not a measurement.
{"formula": "YCoPdSi2", "space_group": "I-4m2", "property": "orbital make-up of the electronic states", "method": {"name": "r²SCAN, with Löwdin's projections of the states", "program": "our DFT code", "known_error": "In our tests on 61 crystals, our DFT code and VASP agreed within 0.05 eV on a centre and 1 point on a share nine times in ten, but another choice of orbitals often changes a share by 10 to 60% of itself, and typically moves a centre by 0.1 eV, or by 0.3 for an early metal's d and 0.7 for a metal's p."}, "notes": ["Our DFT code projects the states on free atoms' orbitals, made orthogonal by Löwdin's method, and our own script averages over energy, so counts and shares are approximate.", "A shell's centre is the mean energy of the middle 80% of its filled states, over all its element's atoms, and its marks are the means around their 10% and 90% points. Its count includes its share of the bonds, so a formally empty shell has one too.", "Energies are from the Fermi level, and states are counted down to −12 eV, or −17 for Y 4d and Si 3p. A shell may have gaps between its marks, so its centre is a mean and needn't be a level. Weight in a distant band can pull a mark far out, and the centre too.", "Densities of states are of both spins, and are converged to about 5%, except beside narrow peaks and in dips. Those at the Fermi level are averaged over about 0.1 eV, so beside a steep edge they take in its tail.", "The rest of the states lies in shells that aren't named, such as most elements' outer s, or in no orbital, as between the atoms. Most metals' empty p shells aren't projected on, so their neighbours' counts and shares take in part of that weight.", "The d shell of Y is wide enough to take in part of the neighbours' states, so its weight in the filled states and at the Fermi level can be too high.", "The remaining notes are on the crystal's structure and ground state.", "r²SCAN puts the magnetic metals Cr, Fe and Co too low in energy beside many of their compounds, so one that has been made can seem unstable, most of all where that element is among its competing phases.", "r²SCAN can give a metal moments that are too large, or that the real one lacks, and can choose the wrong order."], "structure": {"cell": {"a": 4.032, "c": 9.833}, "sites": [["Y", "2a", 0, 0, 0], ["Co", "2c", 0, 0.5, 0.25], ["Pd", "2d", 0, 0.5, 0.75], ["Si", "4e", 0, 0, 0.3779]], "relaxed_in": "r²SCAN", "starting_structure": "a calculated one from the Open Quantum Materials Database"}, "values": {"filled_shells": {"Y 4d": {"electrons_per_atom": 2.2, "centre_eV": -2.73, "lower_mark_eV": -7.9, "upper_mark_eV": -0.4}, "Co 3d": {"electrons_per_atom": 7.9, "centre_eV": -2.2, "lower_mark_eV": -3.9, "upper_mark_eV": -0.8}, "Pd 4d": {"electrons_per_atom": 9.2, "centre_eV": -4.44, "lower_mark_eV": -6.1, "upper_mark_eV": -2.2}, "Si 3p": {"electrons_per_atom": 3.0, "centre_eV": -3.68, "lower_mark_eV": -6.6, "upper_mark_eV": -1.0}}, "states_at_the_fermi_level_per_eV_per_atom": 0.42, "mean_states_per_eV_per_atom_in_ranges_from_the_fermi_level": {"−1.5 to 0 eV": 0.67, "−0.3 to 0 eV": 0.4, "0 to 0.3 eV": 0.37, "0 to 1.5 eV": 0.42}, "shares_at_the_fermi_level_percent": {"Co 3d": 31, "Y 4d": 27, "Si 3p": 23, "Pd 4d": 9, "the rest": 11}, "states_at_the_fermi_level_per_eV_per_atom_of_its_element": {"Y 4d": 0.56, "Co 3d": 0.65, "Pd 4d": 0.18, "Si 3p": 0.24}}, "ground_state": {"method": "r²SCAN", "program": "our DFT code", "energy_above_hull_meV_per_atom": 25, "magnetic_order": "antiferromagnetic"}, "notes_on_the_results": {"notes": ["Within 1.5 eV of the Fermi level the density of states, per eV and atom and averaged over about 0.1 eV, is highest (1.12) at −1.30 eV. Within 1.5 eV of the Fermi level it is lowest (0.32) at the upper end of that range."]}, "run_times": {"this_property": ["Our DFT code, r²SCAN single point with density of states (10 atoms, 294 k-points, 2,028-point k-mesh for the density of states, spin-polarised): 1.8 min on 16 vCPUs (AMD EPYC)."]}}